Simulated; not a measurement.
{"formula": "CeN", "space_group": "Fm-3m", "property": "magnetic ordering temperature, exchange couplings and magnons", "method": {"name": "r²SCAN linear response, with a classical Monte Carlo", "program": "The DFT code and UppASD 6.0.2"}, "notes": ["The spins are turned slightly, with all the electrons free to relax, and the energy is mapped on E = −Σ J e·e over pairs of unit vectors, so a positive J favours parallel spins.", "The response is on a k-mesh of 5,832 points, with 32 empty bands and a smearing of 0.1 eV.", "The Curie–Weiss temperature is much rougher than an ordering temperature, and can have the wrong sign where couplings compete.", "The remaining notes are on the crystal's structure and ground state.", "r²SCAN leaves the 4f electron of trivalent Ce at the Fermi level, which can make an insulator a metal. A partly filled 4f shell has several states in r²SCAN, and a calculation can end in one that is up to 0.1 eV per atom above the lowest.", "r²SCAN can give a metal moments that are too large, or that the real one lacks, and can choose the wrong order."], "caution": "Some of these results are doubtful; see the notes after them.", "values": {"curie_temperature_K": null}, "structure": {"cell": {"a": 5.08}, "sites": [["Ce", "4a", 0, 0, 0], ["N", "4b", 0.5, 0.5, 0.5]], "relaxed_in": "r²SCAN", "starting_structure": "a measured one from the Crystallography Open Database"}, "measured": ["Measurements find no magnetic order, from the magnetic susceptibility (quoted by Kanchana et al., Physical Review B, 2011)."], "ground_state": {"method": "r²SCAN", "program": "dft", "energy_above_hull_meV_per_atom": 0, "magnetic_order": "ferromagnetic", "kind_of_order_is_decided_in_this_method": false}, "notes_on_the_results": {"notes": ["Because of the f moments of Ce, none of the figures below is given as a value.", "In this calculation it is a metal. Its spins are Ce 0.69 μB, with what they induce around them. Spin–orbit coupling is left out, and the functional describes the f moments of Ce badly, so what follows may be far from the truth.", "The chief couplings in meV, each with the first atom's number of such neighbours: Ce–Ce +3.87 (12 at 3.59 Å), −0.62 (24 at 6.22 Å), −0.24 (12 at 7.18 Å).", "All of one atom's couplings add up to: Ce +29.3 meV. The model fades them out between 7 and 14 Å, and each sum is of the faded ones, though the chief couplings are given whole.", "In the model this order is stable against every small turn, so no spiral, canting or other order lies lower.", "In a classical Monte Carlo (UppASD) it orders at 47 K, against 113 K in mean field. Moments this small change their size as they turn, which the model leaves out, so the temperatures may be wrong by a factor of two or more. Couplings that oppose this order cancel 40% of those that favour it. The Monte Carlo's figure is sensitive to errors in that share. The Curie–Weiss temperature is +113 K.", "Magnons, by UppASD's linear spin-wave theory without anisotropy: their band is 139 meV wide, and the stiffness D of ħω = Dq² is 7.2 meV Å². That is an exchange stiffness A of 0.06 pJ/m. But the long waves depend too much on distant couplings for that to be given as a value. The higher magnons would be broadened by the electrons' spin flips.", "The remaining notes are on the crystal's structure and ground state.", "The magnetic order is undecided, since the lowest states are too close to rank with confidence."]}, "run_times": {"this_property": ["r²SCAN single point (2 atoms, 432 k-points, spin-polarised, light settings): 4 s on 4 vCPUs (AMD EPYC).", "r²SCAN single point with exchange couplings (2 atoms, 18×18×18 k-mesh, spin-polarised): 2.2 min on 16 vCPUs (AMD EPYC).", "UppASD, classical Heisenberg Monte Carlo temperature scan with the model's ground state and spin waves (1 spin and 184 couplings per cell, supercells of some thousands of spins): 44 s on 16 vCPUs (AMD EPYC).", "Together these used 47 vCPU-minutes."]}}